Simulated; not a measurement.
{"formula": "BaAu2(SO4)4", "space_group": "C2/m", "property": "orbital make-up of the electronic states", "method": {"name": "r²SCAN, with Löwdin's projections of the states", "program": "our DFT code", "known_error": "In our tests on 61 crystals, our DFT code and VASP agreed within 0.05 eV on a centre and 1 point on a share nine times in ten, but another choice of orbitals often changes a share by 10 to 60% of itself, and typically moves a centre by 0.1 eV, or by 0.3 for an early metal's d and 0.7 for a metal's p."}, "notes": ["Our DFT code projects the states on free atoms' orbitals, made orthogonal by Löwdin's method, and our own script averages over energy, so counts and shares are approximate.", "A shell's centre is the mean energy of the middle 80% of its filled states, over all its element's atoms, and its marks are the means around their 10% and 90% points. Its count includes its share of the bonds, so a formally empty shell has one too.", "What a shell has below the lowest energy that is counted, as in the 2s bands of N, O and F, is left out, so its count can be short.", "Energies are from the valence-band top, and states are counted down to −12 eV, or −17 for Ba 5p. A shell may have gaps between its marks, so its centre is a mean and needn't be a level. Weight in a distant band can pull a mark far out, and the centre too.", "The shares of the highest filled and the lowest empty state are means over any states that are degenerate with them. Those within 0.3 eV can differ, since a flatter band nearby can outweigh that state.", "The rest of the states lies in shells that aren't named, such as most elements' outer s, or in no orbital, as between the atoms. Most metals' empty p shells aren't projected on, so their neighbours' counts and shares take in part of that weight.", "The empty d shell of Ba is projected on for the shares, and not for the counts.", "The d shell of Ba is wide enough to take in part of the neighbours' states, so its weight in the filled states can be too high.", "These states are calculated without spin–orbit coupling, which would split Au 5d and Ba 5p.", "The remaining notes are on the crystal's structure and ground state.", "In our tests on compounds of Rh, Ir, Pd, Pt or Au with oxygen or a halogen, the gap in r²SCAN was typically 30 to 50% narrower than HSE06's, which may itself be too wide."], "structure": {"cell": {"a": 9.745, "b": 9.14, "c": 9.215, "beta": 112.25}, "sites": [["Ba", "2a", 0, 0, 0], ["Au", "2c", 0, 0, 0.5], ["Au", "2d", 0, 0.5, 0.5], ["S", "8j", 0.1577, 0.2494, 0.7264], ["O", "8j", 0.0206, 0.3483, 0.6632], ["O", "8j", 0.1366, 0.1638, 0.8474], ["O", "8j", 0.1582, 0.1514, 0.5912], ["O", "8j", 0.2079, 0.1661, 0.2298]], "relaxed_in": "r²SCAN", "starting_structure": "a calculated one from the Materials Project"}, "values": {"filled_shells": {"Ba 5p": {"electrons_per_atom": 6.0, "centre_eV": -9.99, "lower_mark_eV": -10.5, "upper_mark_eV": -7.4}, "Au 5d": {"electrons_per_atom": 8.9, "centre_eV": -3.42, "lower_mark_eV": -6.8, "upper_mark_eV": -1.3}, "S 3p": {"electrons_per_atom": 1.2, "centre_eV": -6.15, "lower_mark_eV": -8.4, "upper_mark_eV": -3.0}, "O 2p": {"electrons_per_atom": 4.8, "centre_eV": -3.08, "lower_mark_eV": -7.4, "upper_mark_eV": -0.6}}, "shares_within_0.3_eV_of_the_valence_band_top_percent": {"O 2p": 84, "Au 5d": 15, "the rest": 1}, "shares_within_0.3_eV_of_the_conduction_band_bottom_percent": {"O 2p": 51, "Au 5d": 40, "S 3p": 1, "the rest": 7}, "shares_of_the_highest_filled_state_percent": {"O 2p": 80, "Au 5d": 19, "the rest": 1}, "shares_of_the_lowest_empty_state_percent": {"O 2p": 49, "Au 5d": 40, "S 3p": 3, "Ba 5d": 1, "the rest": 7}}, "ground_state": {"method": "r²SCAN", "program": "our DFT code", "energy_above_hull_meV_per_atom": 0, "magnetic_order": "none"}, "notes_on_the_results": {"notes": ["The highest energy at which Ba 5p holds most of the states is −10.03 eV, with no empty range between that and the next filled states."]}, "run_times": {"this_property": ["Our DFT code, r²SCAN single point with density of states, 2 runs (23 atoms, 48 k-points, 567-point k-mesh for the density of states): 35 to 37 s each on 16 vCPUs (AMD EPYC).", "Of these, the runs added for the analysis of the shells used 9.9 vCPU-minutes.", "Of these, the runs added for the analysis of the band edges used 9.3 vCPU-minutes."]}}